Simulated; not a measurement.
{"formula": "EuGa2O4", "space_group": "Ama2", "property": "band gap", "method": {"name": "HSE06, without phonons or spin–orbit coupling", "program": "our DFT code", "known_error": "In our tests on three rock-salt chalcogenides of divalent europium, HSE06's gap was 1 to 1.5 eV narrower than the measured one, and we have no test on its other compounds."}, "notes": ["With divalent europium this gap depends on the code: VASP's is usually about 0.3 eV narrower than our DFT code's.", "HSE06 with spin–orbit coupling isn't set up here for magnets.", "The remaining notes are on the crystal's structure and ground state.", "r²SCAN can make the volume of a compound of divalent Eu 5% too small.", "r²SCAN can choose the wrong magnetic order in a metal."], "caution": "The crystal's structure or ground state is in some doubt; see the notes after the results.", "structure": {"cell": {"a": 8.521, "b": 8.952, "c": 5.314}, "sites": [["Eu", "4b", 0.25, 0.0046, 0], ["Ga", "8c", 0.0517, 0.1766, 0.4618], ["O", "4a", 0, 0, 0.3037], ["O", "4b", 0.25, 0.2212, 0.3414], ["O", "8c", 0.0561, 0.1694, 0.8068]], "relaxed_in": "r²SCAN", "starting_structure": "a calculated one from the Open Quantum Materials Database"}, "values": {"band_gap_eV": 1.0, "gap_type": "direct", "valence_top_at": "Γ", "conduction_bottom_at": "Γ", "least_direct_gap_eV": 1.0, "band_gap_with_spin_orbit_eV": null}, "ground_state": {"method": "r²SCAN", "program": "our DFT code", "energy_above_hull_meV_per_atom": 78, "band_gap_eV": 0.0, "magnetic_order": "ferromagnetic", "kind_of_order_is_decided_in_this_method": false}, "notes_on_the_results": {"notes": ["Both edges belong to the majority spin.", "The structure was relaxed as a metal's, since r²SCAN leaves it no gap.", "The remaining notes are on the crystal's structure and ground state.", "Another structure of this formula, one built by analogy with a form of EuAl₂O₄, in space group P2_1, lies 20 meV per atom below the crystal.", "Going by its formulas, the lowest mixture of competing phases holds more trivalent Eu than the crystal does. r²SCAN binds that ion too weakly, and so puts the crystal too low against that mixture.", "The magnetic order is undecided, since the lowest states are too close to rank with confidence.", "r²SCAN puts europium's filled 4f states too high, which often closes a gap, and then makes its magnetic order unreliable. In that functional the crystal's electrons nearly fill whole bands, so the real one may well be a semiconductor."]}, "run_times": {"this_property": ["Our DFT code, HSE06 single point with band energies (14 atoms, 90 k-points, bands at 7 k-points, spin-polarised): 99 s on 16 vCPUs (Intel Xeon)."]}}